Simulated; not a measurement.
{"material": "A free film of polar orthorhombic (Pca2₁) Hf0.5Zr0.5O2 with (101) faces, 12 layers of cations thick, at its crystal's own lattice, with 1 × (F⁻ added on the polarisation's positive face and O replaced by F on its negative one) in the cell", "series": ["A free film of polar orthorhombic (Pca2₁) Hf0.5Zr0.5O2 with (101) faces, at its crystal's own lattice, with 1 × (F⁻ added on the polarisation's positive face and O replaced by F on its negative one) in the cell. What changes is the thickness.", "A free film of polar orthorhombic (Pca2₁) Hf0.5Zr0.5O2 with (101) faces, 12 layers of cations thick, at its crystal's own lattice. What changes is what cancels the polarisation's bound charge.", "A free film of a compound in the phase polar orthorhombic (Pca2₁) with (101) faces, 12 layers of cations thick, at its crystal's own lattice, with 1 × (F⁻ added on the polarisation's positive face and O replaced by F on its negative one) in the cell. What changes is the compound."], "method": "Plane-wave PAW DFT in VASP 6.6.1, with static nuclei and a 600 eV cutoff, on a neutral periodic film of Zr12Hf12O47F2 with 14 Å of vacuum and a dipole correction. It was cut from the crystal's r²SCAN+rVV10 structure (indexed on a cell of 5.248, 5.039 and 5.061 Å at 90.0°, 90.2° and 90.0°), with a face of 5.039 × 7.304 Å at 90.0°. Hf and Zr fill alternate planes, which cross the film. Energies are on a 2×1 k-mesh that is shifted off Γ. Levels are on a 2×2 one with Γ, which can miss a band's edge, and so are HSE06's energies, as differences from r²SCAN+rVV10's. One-shot HSE06 is HSE06's energy and levels on r²SCAN+rVV10's orbitals, without self-consistency. There is no vibrational energy, substrate or electrode. The learned potential PET-MAD, with an electrostatic term of ours, relaxed 768 arrangements of a face on 1 cut of the crystal, with the inside held, and then 40 whole films. It also relaxed 1 start made from the forms that like films take at another thickness or strain, in a smaller cell or in a like compound, or from its own with Hf and Zr exchanged. With steps from PET-MAD, r²SCAN+rVV10 relaxed 3 structures, and this is the lowest that keeps the phase. The others ended +0.02 and +0.02 eV from it. No larger cell was searched, and no other phase unless this film or a like one fell into it. Every atom was free, with no symmetry. The other functionals' values are single points on that structure and on its crystal's. By our own marks, a film keeps its phase if at most a twentieth of its middle layers' bonds break, as few are new, and as vectors they lie within 0.35 Å of the crystal's on average. A bond that moves by over 1.2 Å counts as broken.", "known_errors": ["We have no measured energy for this sort of ending.", "The crystals' ionisation energies in HSE06, one-shot or self-consistent, against 9 from photoemission on oxides and GaN: 7% off on average (our mark is 10%), and 3 are too large in size; the changes between them are 71% off (mark 50%), and 24 of 27 go the right way. This missed our marks.", "A search with twice the effort, from another seed, found a lower form, by over 0.02 J/m², in 3 of 34 films with an ending or moved ions that keep their phase. The largest gain was 0.09 J/m², or 8% of their mean surface energy.", "The records give the forms so found, but a film with no such start may have missed as much.", "In PBEsol, Quantum ESPRESSO's energies for each area differ from VASP's by 1.1% on average, in 82 of our bare films.", "On average over the 306 of our bare Hf0.5Zr0.5O2 films that had both, one-shot HSE06 differs from self-consistent HSE06 by 0.2% in the energy for each area, +0.05 eV (+0.6%) in the ionisation energy and +0.13 eV (+2.4%) in the gap."], "doubts": ["Some of these results are doubtful; see the notes after them."], "thickness_at_the_crystal's_density_nm": 2.18, "r²SCAN+rVV10_phase": "Of the 81 bonds that its middle has as cut, it has broken 0, and it has made 0 new. As vectors they lie 0.04 Å from the crystal's. The coordination there is 6.8. So it keeps its phase.", "energies": {"about": "The film's energy over that of its crystal and the gases, for the area of its two faces, so it's their mean. The cell takes up 2 HF and gives off 1 H2O, as free molecules at 0 K.", "surface_energy_J_per_m2": {"r²SCAN+rVV10": 1.276, "r²SCAN": 1.043, "PBEsol": 0.998, "LDA": 1.202, "one-shot HSE06": 0.97, "spread_as_percent_of_the_main_value": 24}, "the_compound's_usual_phase": "monoclinic (P2₁/c)", "the_film's_energy_over_that_phase's_crystal_and_the_gases_meV_per_cation": {"r²SCAN+rVV10": 283.0, "r²SCAN": 254.3, "PBEsol": 246.3, "LDA": 273.4, "one-shot HSE06": 251.8}, "its_own_crystal's_part_of_that_meV_per_cation": {"r²SCAN+rVV10": 38.7, "r²SCAN": 54.6, "PBEsol": 55.2, "LDA": 43.3, "one-shot HSE06": 66.1}, "energy_of_the_change_from_the_bare_film_eV": {"for": "each pair of charges", "r²SCAN+rVV10": -4.825, "r²SCAN": -4.667, "PBEsol": -4.353, "LDA": -4.488, "one-shot HSE06": -4.278, "methods_agree_on_the_sign": "yes"}}, "r²SCAN+rVV10_stress": {"about": "The film's stress beyond its crystal's, as the mean of its two faces. It's positive where a face would shrink, and x is along the cell's first axis.", "surface_stress_N_per_m": {"xx": 0.43, "yy": 5.3, "xy": -0.41}}, "r²SCAN+rVV10_polarisation": {"the_crystal's_bound_charge_by_formal_charges": "0.87 e on each face of the cell (38 μC/cm²), positive on the bottom", "opposite_charge_of_the_moved_ions_e": 1, "cations'_mean_shift_against_the_anions_along_x_y_and_the_normal_A": {"in_the_crystal": [0.0, -0.211, -0.197], "in_the_film's_middle": [-0.001, -0.219, -0.22]}, "about_that_shift": "The film's is the crystal's, plus the mean change in each middle cation's offset from the centre of the 8 anions that are its nearest in the unstrained crystal.", "that_shift_in_the_middle_along_the_crystal's_as_percent_of_it": 107}, "levels_eV": {"the_top's_vacuum_over_the_bottom's": {"r²SCAN+rVV10": 0.3, "r²SCAN": 0.29, "PBEsol": 0.31, "LDA": 0.31}, "about_the_edges": "Against the vacuum beside each face. The film's own edges are its last filled and first empty levels, wherever in the film they lie. The crystal's edges are those of the bulk, placed by the mean potential at the middle layers' cations, so they leave out surface states and confinement.", "the_film's_own_edges": {"r²SCAN+rVV10": {"top": {"ionisation_energy": 7.21, "electron_affinity": 3.27}, "bottom": {"ionisation_energy": 6.92, "electron_affinity": 2.98}, "gap": 3.94}, "one-shot HSE06": {"top": {"ionisation_energy": 7.95, "electron_affinity": 2.83}, "bottom": {"ionisation_energy": 7.66, "electron_affinity": 2.54}, "gap": 5.12}}, "the_crystal's_edges": {"r²SCAN+rVV10": {"top": {"ionisation_energy": 7.31, "electron_affinity": 2.8}, "bottom": {"ionisation_energy": 7.01, "electron_affinity": 2.51}, "gap": 4.5}, "one-shot HSE06": {"top": {"ionisation_energy": 8.05, "electron_affinity": 2.33}, "bottom": {"ionisation_energy": 7.76, "electron_affinity": 2.04}, "gap": 5.72}}, "change_in_the_crystal's_ionisation_energy_from_the_bare_film_as_the_faces'_mean": {"r²SCAN+rVV10": 0.5, "one-shot HSE06": 0.5, "methods_agree_on_the_sign": "yes"}}, "r²SCAN+rVV10_structure": {"about": "Coordinations are Hoppe's effective ones, with their weighted bond lengths. An anion's charge is Bader's, with its hydrogens'. A face's anions are those down to 1.2 Å under its outer layer of cations.", "space_group_within_0.05_A": "P1", "its_cut_leaves_two_like_faces": false, "the_crystal": {"coordination": 6.8, "bond_A": 2.139, "bader_charge_e": 2.67, "anions": ["4 O on 3 cations at 2.11 Å, -1.33 e", "4 O on 4 cations at 2.18 Å, -1.34 e"]}, "layers_of_cations_from_the_top": {"coordination": [5.1, 6.6, 6.8, 6.7, 6.8, 6.8, 6.8, 6.8, 6.7, 6.8, 6.6, 5.1], "bond_A": [2.055, 2.136, 2.138, 2.136, 2.138, 2.139, 2.14, 2.141, 2.143, 2.152, 2.162, 2.065], "bader_charge_e": [2.63, 2.67, 2.67, 2.67, 2.67, 2.67, 2.67, 2.67, 2.67, 2.67, 2.66, 2.62]}, "spacings_between_them_A": [1.651, 1.915, 1.788, 1.829, 1.812, 1.818, 1.809, 1.813, 1.826, 1.827, 1.666], "their_changes_from_the_crystal's_percent": [-9.2, 5.3, -1.7, 0.6, -0.3, 0.0, -0.5, -0.3, 0.4, 0.5, -8.4], "each_face's_anions_and_any_foreign_ones_inside": {"top": ["1 F on 1 cation at 1.91 Å, -0.71 e", "4 O on 3 cations at 2.12 Å, -1.31 e"], "bottom": ["1 F on 2 cations at 2.25 Å, -0.77 e", "1 O on 2 cations at 2.02 Å, -1.26 e", "3 O on 3 cations at 2.16 Å, -1.32 e"]}, "cell_A": [[5.039, 0.0, 0.0], [0.0, 7.304, 0.0], [0.0, 0.0, 36.7]], "fractional_positions": {"F": "0.8128 0.1899 0.8094; 0.8957 0.1421 0.2016", "O": "0.4886 0.4662 0.7617; 0.5586 0.9696 0.7557; 0.9762 0.5002 0.7553; 0.0665 0.1766 0.7320; 0.9456 0.7972 0.7096; 0.4469 0.6954 0.7089; 0.5255 0.2306 0.7070; 0.9327 0.4520 0.6798; 0.5529 0.9547 0.6618; 0.0787 0.0725 0.6593; 0.4669 0.4753 0.6564; 0.0701 0.7155 0.6316; 0.4608 0.2098 0.6111; 0.9293 0.3338 0.6083; 0.5416 0.7333 0.6082; 0.9331 0.9756 0.5829; 0.5436 0.4701 0.5617; 0.0773 0.5978 0.5590; 0.4624 0.9884 0.5586; 0.0732 0.2348 0.5334; 0.4611 0.7292 0.5119; 0.9251 0.8587 0.5096; 0.5427 0.2470 0.5091; 0.9310 0.4942 0.4840; 0.5428 0.9888 0.4622; 0.0800 0.1193 0.4602; 0.4618 0.5056 0.4597; 0.0742 0.7545 0.4352; 0.4603 0.2483 0.4125; 0.9220 0.3792 0.4105; 0.5411 0.7642 0.4103; 0.9209 0.0153 0.3871; 0.5443 0.5052 0.3628; 0.0856 0.6449 0.3623; 0.4561 0.0261 0.3601; 0.0885 0.2736 0.3384; 0.9123 0.9173 0.3145; 0.4602 0.7732 0.3140; 0.5503 0.2804 0.3081; 0.9139 0.5447 0.2934; 0.0826 0.1992 0.2655; 0.4458 0.5567 0.2631; 0.5524 0.0268 0.2579; 0.1019 0.8407 0.2487; 0.8652 0.5438 0.2224; 0.4124 0.3161 0.2113; 0.3635 0.8210 0.1906", "Hf": "0.7365 0.2433 0.7594; 0.2441 0.4382 0.7143; 0.7357 0.6933 0.6609; 0.2688 0.9539 0.6125; 0.7335 0.2115 0.5625; 0.2704 0.4709 0.5133; 0.7333 0.7303 0.4639; 0.2695 0.9905 0.4142; 0.7347 0.2469 0.3641; 0.2725 0.5061 0.3169; 0.7527 0.7676 0.2702; 0.2566 0.0531 0.2180", "Zr": "0.7046 0.7051 0.7509; 0.2813 0.9749 0.7061; 0.7340 0.2296 0.6551; 0.2689 0.4857 0.6061; 0.7358 0.7456 0.5564; 0.2688 0.0049 0.5069; 0.7350 0.2634 0.4571; 0.2670 0.5218 0.4083; 0.7340 0.7838 0.3595; 0.2699 0.0458 0.3073; 0.7235 0.3175 0.2543; 0.2470 0.5933 0.2158"}}, "notes_on_the_results": {"doubts": ["The bare film that its change counts from is only metastable, 0.32 J/m² over one that has left the phase, in r²SCAN+rVV10."]}, "run_times": ["a crystal's r²SCAN+rVV10 relaxation in VASP, with steps from PET-MAD, 2 runs (12 atoms): 255 to 281 s each on 16 vCPUs (AMD EPYC, Intel Xeon).", "a search of the faces with the learned potential PET-MAD, 5 runs (72 to 73 atoms): 200 to 610 s each on 16 vCPUs (AMD EPYC, Intel Xeon).", "a film's r²SCAN+rVV10 relaxation in VASP, with steps from PET-MAD, 13 runs (72 to 73 atoms): 1,046 to 6,601 s each on 16 vCPUs (AMD EPYC, Intel Xeon).", "relaxations with the learned potential PET-MAD, 4 runs (72 to 73 atoms): 38 to 308 s each on 8 vCPUs (AMD EPYC, Intel Xeon).", "a film's single points in VASP, in r²SCAN+rVV10, r²SCAN, PBEsol and the LDA, with Bader's charges by critic2, 2 runs (72 to 73 atoms): 1,268 to 2,059 s each on 16 vCPUs (AMD EPYC).", "a film's one-shot HSE06 single point in VASP, after one in r²SCAN+rVV10 (73 atoms): 925 s on 32 vCPUs (AMD EPYC).", "a crystal's single points in VASP, in r²SCAN+rVV10, r²SCAN, PBEsol and the LDA, with Bader's charges by critic2 (12 atoms): 143 s on 8 vCPUs (Intel Xeon).", "a crystal's one-shot HSE06 single point in VASP, after one in r²SCAN+rVV10, 3 runs (12 atoms): 174 to 288 s each on 8 vCPUs (AMD EPYC).", "a crystal's single points in VASP, in r²SCAN+rVV10, r²SCAN, PBEsol and the LDA, with Bader's charges by critic2, 2 runs (12 atoms): 169 to 322 s each on 16 vCPUs (AMD EPYC).", "a film's one-shot HSE06 single point in VASP, after one in r²SCAN+rVV10 (72 atoms): 2,236 s on 16 vCPUs (Intel Xeon).", "a molecule's r²SCAN+rVV10 relaxation in VASP, and its single points in the other functionals, 2 runs (2 to 3 atoms): 457 to 496 s each on 16 vCPUs (AMD EPYC)."]}